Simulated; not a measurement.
{"formula": "Fr3BiF6", "space_group": "P2_1/c", "property": "Bader charges", "method": {"name": "r²SCAN, with Bader's analysis of the density", "program": "our DFT code", "known_error": "In our tests on over 100 crystals, our DFT code's and VASP's mean charges of an element differed by 0.01 e in the median, and by about 0.3 e at most, in perchlorates, where our DFT code's match a calculation with all the electrons."}, "notes": ["A Bader charge is not an oxidation state: in a salt it's usually smaller, and in an alloy it also counts how the atoms share the space.", "Our own script averages the atoms' charges, and gives any maximum of the density on a bond between two like atoms of a non-metal or metalloid to those atoms.", "The values leave out spin–orbit coupling.", "The remaining notes are on the crystal's structure and ground state.", "Rough estimates, from structures that learned potentials relaxed, put some other structures of this formula higher, and DFT didn't calculate them.", "Nearly all the compounds of Fr from which the hull is built are copies of like elements' compounds, so a missing competing phase is likelier than usual.", "Without spin–orbit coupling, the gap in r²SCAN of a compound of Pb, Bi or Po can be far wider than the real one, as it is in PbTe and Bi₂Te₃.", "With spin–orbit coupling a gap in r²SCAN is usually too narrow, so it needn't be nearer the real one than the gap without."], "values": {"mean_charges_e": {"Fr": 0.93, "Bi": 2.21, "F": -0.83}, "mean_basin_volumes_Å3": {"Fr": 42.3, "Bi": 17.7, "F": 19.0}}, "structure": {"cell": {"a": 7.11, "b": 7.309, "c": 12.344, "beta": 125.46}, "sites": [["Fr", "2a", 0, 0, 0], ["Fr", "4e", 0.2354, 0.0404, 0.7491], ["Bi", "2d", 0.5, 0, 0.5], ["F", "4e", 0.2029, 0.1796, 0.4562], ["F", "4e", 0.2631, 0.7522, 0.4354], ["F", "4e", 0.3866, 0.0482, 0.2882]], "relaxed_in": "r²SCAN", "starting_structure": "a guess, made by putting other elements into another crystal's structure, with its cell estimated from like compounds, by learned potentials and a fit to DFT's volumes"}, "ground_state": {"method": "r²SCAN", "program": "our DFT code", "energy_above_hull_meV_per_atom": 0, "magnetic_order": "none"}, "run_times": {"this_property": ["Our DFT code, r²SCAN single point with Bader charges (20 atoms, 72 k-points): 10 s on 16 vCPUs (AMD EPYC)."]}}